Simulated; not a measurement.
{"formula": "Ti6IrSn2", "space_group": "P-62m", "property": "Mössbauer parameters", "of": {"nucleus": "119Sn"}, "method": {"name": "r²SCAN", "program": "dft", "known_error": "In our tests its isomer shifts missed 27 measured ones by 0.12 mm/s on average, and its splittings were typically a quarter off, and too large for tin(II)."}, "notes": ["The parameters are for atoms at rest. Velocities are for the γ ray of 23.87 keV. The splitting has the sign of eQVzz, for the excited level's tabulated quadrupole moment Q of −132 mb (Stone, IAEA, INDC(NDS)-0833, 2021).", "The hyperfine field rests on the calculated magnetic order, leaves out its orbital and dipolar parts, and isn't given as a value. At Sb in Pd₂MnSb it was 15% too large (Phys. Rev. C 13, OSTI 7362589).", "The isomer shift is against CaSnO₃ or SnO₂, from the density at the nucleus by a straight line that is fitted to the measured shifts of 27 sites. How well it ranks similar crystals hasn't been tested.", "Spin–orbit coupling is left out, which can move the gradients at and beside Ir and Sn. In our tests it moved some heavy elements' by next to nothing, and Bi's in Bi₂Se₃ by over half.", "The gradients are those of the magnetic state, whose order, uneven filling of the orbitals or slight distortion can give a site a gradient or an asymmetry that the structure's symmetry forbids."], "caution": "The crystal's structure or ground state is in some doubt; see the notes after the results.", "values": {"sites": {"Sn": {"isomer_shift_mm_per_s": 1.72, "quadrupole_splitting_mm_per_s": -1.54, "Vzz_1e21_V_per_m2": 18.6, "asymmetry": 0.03, "Vzz_axis": "along c", "contact_hyperfine_field_T": null}}}, "structure": {"cell": {"a": 7.613, "c": 3.254}, "sites": [["Ti", "3f", 0.3872, 0, 0], ["Ti", "3g", 0.7459, 0, 0.5], ["Ir", "1a", 0, 0, 0], ["Sn", "2d", "1/3", "2/3", 0.5]], "relaxed_in": "r²SCAN", "starting_structure": "a calculated one from the Alexandria database"}, "ground_state": {"method": "r²SCAN", "program": "dft", "energy_above_hull_meV_per_atom": 37, "magnetic_order": "antiferromagnetic"}, "notes_on_the_results": {"notes": ["At Sn the calculation gives a contact hyperfine field of zero.", "By Löwdin's projections, Sn's valence shell holds 1.40 s and 3.32 p electrons, of which the p orbital along the axis of Vzz holds 0.94 electrons, and the two across it 1.19 each on average. These counts move charge from anions to cations, so they compare only between sites with like neighbours, and to about 0.03 electron. In our tests such counts followed large changes of a gradient, but not always those of about 10%. In a few test crystals an s electron was worth about +3.6 mm/s of shift, and a p electron −0.4.", "The remaining notes are on the crystal's structure and ground state.", "Only some starts reach its moments, and DFT often gives such a metal moments that the real one lacks, so this one's may not be real.", "In its magnetic order, a distortion shifts atoms by up to 0.01 Å, which is averaged out in the structure that is given."]}, "run_times": {"this_property": ["r²SCAN single point with electric field gradients, 2 runs (18 atoms, spin-polarised): 86 s (300 k-points) and 2.4 min (640 k-points) on 16 vCPUs (AMD EPYC).", "r²SCAN single point (18 atoms, 392 k-points, spin-polarised): 2.0 min on 16 vCPUs (AMD EPYC).", "Together these used 93 vCPU-minutes."]}}